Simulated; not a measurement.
{"formula": "Ba2PdAu7", "space_group": "P-4m2", "property": "optical response and colour of a metal", "method": {"name": "r²SCAN", "program": "our DFT code", "known_error": "In our tests on 21 metals, its reflectance near 633 nm missed the measured one by 4 percentage points in the median, but by 19 to 28 in copper, TiN and AuAl₂, and in an earlier test by 38 in VN."}, "notes": ["The spectrum is that of independent particles, without local fields or spin–orbit coupling. The free electrons' damping isn't calculated, but taken as 0.1 eV. The transitions between bands are smeared by 0.1 eV, and their lifetimes, which would smooth peaks and dips, are left out.", "A reflectance is a flat surface's at normal incidence, and the colour is that of its mirror reflection in daylight. They and ε are means over polarisations. The film is free-standing and has that mean ε, and the sunlight is AM1.5G. The sphere is far smaller than the wavelength, and a value for a range is a mean over photon energy.", "r²SCAN puts the filled d bands of Au too high, so any transitions from them begin too low, in a true metal by some tenths of an eV.", "The lowest plasmon is taken as the first energy at which ε₁ rises through zero with an ε₂ under 2, or under 5 if that zero is sharp."], "structure": {"cell": {"a": 4.414, "c": 12.12}, "sites": [["Ba", "2g", 0, 0.5, 0.2452], ["Pd", "1a", 0, 0, 0], ["Au", "1b", 0.5, 0.5, 0], ["Au", "1c", 0.5, 0.5, 0.5], ["Au", "1d", 0, 0, 0.5], ["Au", "2g", 0, 0.5, 0.642], ["Au", "2g", 0, 0.5, 0.8618]], "relaxed_in": "r²SCAN", "starting_structure": "a calculated one from the Alexandria database"}, "values": {"unscreened_plasma_energy_of_free_electrons_eV": 3.21, "least_unscreened_plasma_energy_over_polarisations_eV": 2.9, "polarisation_of_plasmon_and_onset": "across c", "lowest_plasmon_eV": null, "interband_onset_eV": null, "reflectance_percent": {"450 nm": 41, "550 nm": 46, "633 nm": 49, "650 nm": 50}, "permittivity_at_633_nm": {"ε1": -1.1, "ε2": 12}, "interband_ε2": {"0.5 eV": 54, "0.75 eV": 38, "1 eV": 43, "1.25 eV": 24, "1.5 eV": 15, "2 eV": 12, "3 eV": 9.2, "5 eV": 6.0}, "plasmonic_quality_−ε1/ε2_at_633_nm": 0.09, "colour_CIELAB": {"L*": 73, "a*": 2, "b*": 6, "C*": 7}, "sunlight_absorbed_by_an_opaque_piece_percent": 45, "daylight_through_a_10_nm_film_percent": 39, "width_of_hyperbolic_range_eV": 0.0, "absorption_of_a_small_sphere_in_water_um2_per_um3": {"400 to 700 nm": 23, "700 to 1350 nm": 7.8}, "mean_interband_ε2_from_800_to_2500_nm": 34}, "ground_state": {"method": "r²SCAN", "program": "our DFT code", "energy_above_hull_meV_per_atom": 65, "magnetic_order": "none"}, "repeats": [{"of": "a metal's optical spectrum", "report": ["Where the record gives no value, any figure that this repeat has for it isn't a value either.", "Optical spectrum by independent particles, in VASP with r²SCAN, on the structure that r²SCAN relaxed in our DFT code, without local fields or spin–orbit coupling. It takes from our DFT code what the highest bands add to ε₁. The free electrons' damping isn't calculated, but taken as 0.1 eV. VASP smears the transitions by 0.25 eV, against 0.1 in our DFT code, so more of the lowest ones' absorption can show at 0.5 eV.", "The free electrons' plasma energy is 3.32 eV (3.5 across c and 3.0 along c). The plasmon is given for light polarised across c, where the crystal conducts best. That polarisation's ε₁ first rises through zero at 1.76 eV, but with an ε₂ of 11 that is too damped to count as a plasmon. That polarisation has no plasmon up to 22 eV.", "The transitions between bands give a mean ε₂ of 48 at 0.5 eV, 38 at 1 eV, 11 at 2 eV, 9.2 at 3 eV and 5.8 at 5 eV. For light polarised across c, their ε₂ is already over 1 at 0.3 eV, the lowest energy that is looked at, so no onset is given.", "At 633 nm (1.96 eV) the mean ε is −2.1 + 12i, so that −ε₁/ε₂ is 0.18, and a flat surface reflects 50%, as a mean over polarisations. By axis, ε is 1.3 + 12i across c and −8.9 + 12i along c. By axis it reflects 42% across c and 64% along c, a contrast of 22 points.", "It reflects 40% at 450 nm, 46% at 550 nm and 50% at 650 nm. In daylight that is a lightness L* of 74, with a* = 1 (red is positive and green negative) and b* = 7 (yellow is positive and blue negative), for a chroma of 7.", "An opaque piece absorbs 45% of sunlight (AM1.5G), and a free film 10 nm thick, with its ε averaged over directions, would pass 39% of daylight.", "A sphere of it in water, far smaller than the wavelength, has a cross-section for absorption, in μm² for each μm³, of 23 from 400 to 700 nm and 7.5 from 700 to 1350 nm, as means over photon energy. It has no strong, clear peak between 0.5 and 5 eV, but rises to 73 by 5 eV. The sphere's plasmon needs ε₁ near −3.5 and a small ε₂.", "From 800 to 2500 nm the transitions between bands give a mean ε₂ of 34. Within that range their ε₂ is 48 at 0.5 eV, 42 at 0.75 eV, 38 at 1 eV, 26 at 1.25 eV and 17 at 1.5 eV.", "From 3.34 eV to 4.71 eV, ε₁ is negative for one polarisation and positive for another, and that is the widest of several such stretches. But to count as hyperbolic it has to be larger in size than ε₂ in both, and no such range is 0.05 eV wide. Within that stretch it comes nearest at 3.86 eV, where ε is −1.6 + 8.1i across c and 1.6 + 7.9i along c.", "These values are from the mean of the spectra on several k-meshes, whose plasma energies are 3.3, 3.3 and 3.3 eV."]}], "notes_on_the_results": {"notes": ["The free electrons' plasma energy is 3.21 eV (3.4 across c and 2.9 along c). The plasmon is given for light polarised across c, where the crystal conducts best. That polarisation's ε₁ first rises through zero at 1.64 eV, but with an ε₂ of 10 that is too damped to count as a plasmon. That polarisation has no plasmon up to 22 eV.", "Up to 8 eV, the mean ε₂ of the transitions between bands has a local peak of 55 at 0.4 eV. For light polarised across c, the ε₂ of the transitions between bands is already over 1 at 0.3 eV, the lowest energy that is looked at, so no onset is given.", "At 633 nm, by axis, ε is 2.5 + 12i across c and −8.2 + 11i along c. Depending on the polarisation, it reflects 42% across c and 63% along c, a contrast of 22 points by the unrounded values.", "The absorption of a small sphere of it in water has no strong, clear peak between 0.5 and 5 eV, but rises to 74 μm² per μm³ by 5 eV. The sphere's plasmon needs ε₁ near −3.5 and a small ε₂.", "From 1.64 eV to 3.01 eV, ε₁ is negative for one polarisation and positive for another, and that is the widest of several such stretches. But to count as hyperbolic it has to be larger in size than ε₂ in both, and no such range is 0.05 eV wide. Within that stretch it comes nearest at 2.48 eV, where ε is 2.6 + 10i across c and −2.5 + 7.4i along c."]}, "run_times": {"this_property": ["Our DFT code, r²SCAN single point with independent-particle optics (10 atoms, 256 k-points, 128-point k-mesh for the optics, 168 bands, k·p interpolation between the k-points): 3.6 min on 4 vCPUs (Intel Xeon)."]}}